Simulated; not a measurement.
{"formula": "C10H8CdCl4N2", "space_group": "P2_1/c", "property": "spin–orbit splittings at the band edges", "method": {"name": "r²SCAN with spin–orbit coupling", "program": "dft", "known_error": "In our tests on 11 semiconductors with no atom heavier than tellurium, r²SCAN's split-off energies were typically 5% under the measured ones (in Carrier and Wei, arXiv:cond-mat/0403409), while its gaps are usually too narrow, and its spin splittings have had only one test against measurement (Sakano et al., arXiv:1205.3005)."}, "notes": ["The bands, and so the gap, were made self-consistent with spin–orbit coupling, with no atom moved.", "The crystal has an inversion, which with time reversal keeps every level twofold, so no band's spins are split.", "Coordinates of k are in the reciprocal axes of the conventional cell.", "The remaining notes are on the crystal's structure and ground state.", "The gap in r²SCAN+rVV10 is typically 20 to 30% too narrow, by our tests."], "structure": {"cell": {"a": 3.754, "b": 14.243, "c": 11.609, "beta": 90.28}, "sites": [["N", "4e", 0.0155, 0.1616, 0.9519], ["H", "4e", 0.0212, 0.075, 0.3717], ["H", "4e", 0.2316, 0.6936, 0.2624], ["H", "4e", 0.2244, 0.6365, 0.7049], ["H", "4e", 0.2575, 0.1985, 0.1055], ["Cd", "2a", 0, 0, 0], ["C", "4e", 0.0193, 0.1488, 0.3941], ["C", "4e", 0.1188, 0.7155, 0.1808], ["C", "4e", 0.1163, 0.6906, 0.6493], ["C", "4e", 0.1494, 0.2249, 0.0251], ["C", "4e", 0.1537, 0.18, 0.4988], ["Cl", "4e", 0.3242, 0.1021, 0.5991], ["Cl", "4e", 0.4999, 0.5297, 0.3441]], "relaxed_in": "r²SCAN+rVV10", "starting_structure": "a measured one from the Crystallography Open Database"}, "values": {"r²SCAN_gap_without_the_coupling_eV": 3.72, "r²SCAN_gap_with_the_coupling_eV": 3.72, "valence_top_at": "Γ", "conduction_bottom_at": "zone-boundary point k = (0.5, 0, 0)", "valence_spin_splitting_meV": 0, "valence_spin_splitting_coefficient_α_eV_Å": 0, "conduction_spin_splitting_meV": 0, "conduction_spin_splitting_coefficient_α_eV_Å": 0}, "ground_state": {"method": "r²SCAN+rVV10", "program": "dft", "energy_above_hull_meV_per_atom": 296, "magnetic_order": "none"}, "notes_on_the_results": {"notes": ["Without the coupling, neither edge is a threefold level that lies clear of the other bands, so no split-off energy is given."]}, "run_times": {"this_property": ["r²SCAN single point, 2 runs (50 atoms): 7 s (20 k-points) and 21 s (64 k-points) on 16 vCPUs (AMD EPYC).", "r²SCAN single point with band energies, 2 runs (50 atoms, 20 k-points): 11 s (bands at 14 k-points) and 27 s (bands at 86 k-points) on 16 vCPUs (AMD EPYC).", "r²SCAN+SOC single point with band energies (50 atoms, 20 k-points, with a search for the band edges over many further k-points): 75 s on 16 vCPUs (AMD EPYC).", "Together these used 38 vCPU-minutes."]}}